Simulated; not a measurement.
{"material": "amorphous SiO₂/largely crystalline HfO₂ with an oxide layer of 75% Ga and 25% Al", "family": "dipole layers between amorphous silica and largely crystalline hafnia", "design": {"dopant": "Al", "codopant": "Ga", "share": 75}, "added_cations_1e14_per_cm2": {"Al": 1.81, "Ga": 5.44}, "method": "Learned potentials made this structure. NEP89 quenched the two films, and PET-MAD relaxed them, and then, with every mass set to 25 u, melted the middle of the stack at 5000 K, held it at 3200 K for 4.5 ps, cooled it to 1400 K in 9 ps and then to 100 K, and relaxed it. r²SCAN at 500 eV (PAW, Γ point, dipole correction) then relaxed it for up to 12 steps, towards 0.12 eV/Å. Atoms tagged 0 stayed where the potentials put them, and those tagged 2 moved as one body. The undoped stacks' and crystalline oxides' values were calculated beforehand in the DFT code, with the same PAW files. A threshold shift is the vacuum step of a blank, which is the same stack with a layer of HfO₂, less this stack's.", "check_against_measurements": "This method missed its check: for six elements, differences between mean shifts were 0.32 V off, where 0.25 was allowed and predicting no change gives 0.44. That supports a large change's direction, and not its size. The other quantities are unchecked. Measured with Al alone, in other stacks: +40 mV for each 10¹⁴/cm² (Suarez-Segovia et al., IEEE Electron Device Letters), and +0.12 V for 0.56 nm of its oxide (Zheng et al., IEEE Transactions on Electron Devices, 2022). No measured shift was compared for Ga.", "limits": "There is no silicon channel, gate metal or fixed charge, and the layer was put at the interface by hand. The potentials have no explicit long-range electrostatics. PET-MAD's energies favour large dipoles more than r²SCAN's do, so it probably exaggerates differences between layers. The slab's free faces can set its gap. The melt's height is fixed by an assumed volume for each oxide, which the added thickness mostly repeats.", "note": "This is one small glass. Its step scatters from glass to glass by 0.6 to 1.2 V, depending on the layer, so only the mean of many is a prediction. A state's shares are as the DFT code divides it among the atoms, and another division would give other shares.", "zero_of_the_shifts": "The blank only adds HfO₂ to HfO₂, which should shift nothing, yet its vacuum step lies 0.26 ± 0.05 V from that of the stack with no layer, for an unknown cause. So the zero of these shifts is unsure by about that much, and those from the blank were mostly more negative than the measured ones.", "threshold_shift_of_all_cells_V": {"mean": 0.098, "standard_error": 0.073, "cells": 128, "mean_from_the_stack_with_no_layer": 0.363}, "r2SCAN": {"vacuum_step_hafnia_less_silica_eV": -1.959, "slab_gap_eV": 4.17, "highest_filled_state_shares": {"O": 0.95, "Si": 0.02, "Hf": 0.0, "Al": 0.0, "Ga": 0.02}, "lowest_empty_state_shares": {"O": 0.4, "Si": 0.0, "Hf": 0.58, "Al": 0.0, "Ga": 0.01}, "threshold_shift_V": 0.788, "largest_force_left_eV_per_angstrom": 0.227, "dopants": {"Al": {"effective_coordination_number": 4.76, "oxygen_bond_angstrom": 1.826, "share_of_its_oxygens_on_Si": 0.4, "share_of_its_oxygens_on_Hf": 0.3}, "Ga": {"effective_coordination_number": 3.87, "oxygen_bond_angstrom": 1.851, "share_of_its_oxygens_on_Si": 0.5, "share_of_its_oxygens_on_Hf": 0.4}}, "Si_O_Si_bridges": 42, "oxygens_on_one_Si": 12, "O_O_bonds": 0}, "structure_from_the_learned_potentials": {"cell_angstrom": [10.5, 10.5, 28.0], "elements": "O O O O O Si Si O O O O O O O Si O O Si O O O Si Si Si Si O O Si O O O Si O Si O O O O O O O Si O O O Si O Si O O Si Si O O Si O Si O O Si Si O O O Si O Si O O Si O Si Hf Hf Hf Hf Hf O O O O Hf O O Hf O Hf Hf Hf O O O O Hf O Hf O O O O O O O O O O O O O O O Hf Hf O Hf O Hf O O O Hf O Hf O O O O Hf O Hf O Hf Hf Hf O O O O O O O O O Hf O Al O Ga O O Ga Ga O O Ga Ga Ga O O O O O O Al", "tags": "11101111001111100001111010001011000001101101100001000001001011000110000121212121212221212211122211122221221121121221221211112211111121221221221111111111111111111111", "positions_angstrom": [[3.248, 8.961, 12.668], [2.628, 9.765, 10.305], [2.099, 4.742, 9.857], [6.349, 4.383, 5.512], [6.798, 9.212, 8.663], [3.18, 8.468, 11.115], [2.061, 5.652, 11.233], [4.657, 8.02, 10.672], [3.03, 7.819, 5.864], [0.044, 4.913, 8.242], [0.04, 0.507, 9.367], [7.975, 1.54, 14.069], [8.026, 0.628, 10.128], [7.602, 4.106, 13.533], [3.028, 10.465, 13.293], [4.617, 9.996, 6.032], [5.6, 1.878, 5.518], [1.66, 4.864, 8.299], [2.139, 3.711, 7.266], [2.232, 7.215, 10.805], [5.575, 0.131, 10.727], [6.905, 2.692, 13.635], [2.585, 9.857, 8.687], [7.954, 4.515, 5.776], [6.08, 7.313, 10.839], [3.749, 8.804, 8.213], [10.024, 2.492, 7.198], [2.183, 3.877, 5.645], [6.088, 6.35, 12.085], [4.959, 3.397, 7.591], [1.474, 0.247, 13.575], [8.209, 10.465, 14.38], [3.728, 3.622, 5.216], [8.817, 10.15, 5.912], [9.662, 0.844, 5.18], [1.021, 2.878, 5.05], [1.15, 9.013, 8.211], [6.064, 2.24, 12.308], [6.518, 6.731, 9.36], [2.187, 6.271, 7.703], [0.724, 5.549, 12.114], [4.972, 1.492, 11.374], [5.723, 0.973, 7.991], [9.412, 8.657, 9.797], [3.136, 0.92, 8.293], [6.803, 7.678, 8.063], [1.872, 5.429, 5.237], [10.202, 9.527, 8.695], [5.679, 7.827, 6.894], [3.714, 1.098, 12.318], [5.149, 3.364, 5.964], [10.038, 2.383, 5.57], [9.385, 9.998, 7.413], [8.171, 4.303, 7.392], [5.798, 0.552, 6.409], [4.562, 2.369, 10.048], [9.48, 3.697, 8.14], [8.848, 3.365, 5.03], [10.017, 1.416, 11.7], [4.233, 8.568, 6.699], [6.897, 9.996, 10.059], [9.254, 2.92, 9.562], [7.244, 10.468, 6.029], [8.555, 5.945, 5.26], [9.135, 7.288, 5.979], [3.313, 5.247, 12.177], [4.494, 1.959, 8.479], [8.223, 7.359, 7.338], [0.26, 7.228, 6.156], [1.817, 6.752, 6.192], [8.934, 8.699, 5.177], [9.474, 1.417, 10.189], [0.981, 1.347, 22.534], [5.236, 4.916, 18.826], [3.576, 3.097, 21.449], [10.329, 8.322, 18.824], [8.824, 6.597, 21.426], [3.867, 3.103, 19.133], [2.46, 4.846, 21.153], [8.923, 8.256, 17.182], [7.704, 4.848, 21.141], [2.528, 3.146, 17.567], [4.947, 3.101, 22.922], [7.389, 10.091, 22.959], [6.241, 1.345, 22.545], [9.074, 10.1, 19.176], [3.577, 6.599, 21.446], [7.851, 3.096, 17.766], [8.822, 10.097, 21.425], [2.133, 3.094, 22.97], [10.448, 7.057, 14.84], [3.939, 6.534, 19.362], [3.689, 8.329, 17.396], [6.241, 4.847, 22.542], [10.191, 3.096, 22.901], [0.986, 4.844, 22.536], [1.521, 1.361, 17.328], [3.792, 0.037, 14.733], [2.689, 6.558, 15.132], [4.986, 1.353, 20.964], [4.986, 8.347, 20.962], [7.39, 6.597, 22.957], [2.132, 6.597, 22.963], [3.856, 10.112, 19.326], [7.706, 8.346, 21.138], [10.233, 1.35, 20.944], [6.346, 9.838, 18.553], [6.374, 3.15, 19.178], [10.234, 8.351, 20.946], [4.007, 5.08, 17.215], [4.082, 1.032, 17.265], [6.243, 8.344, 22.541], [7.862, 6.392, 16.98], [7.389, 3.098, 22.959], [0.985, 8.348, 22.534], [5.206, 5.33, 14.478], [3.574, 10.1, 21.445], [4.945, 10.1, 22.917], [9.063, 4.788, 17.317], [2.131, 10.097, 22.966], [2.526, 10.084, 17.674], [9.13, 6.607, 19.286], [5.319, 1.284, 18.84], [6.326, 6.749, 18.334], [10.192, 6.598, 22.9], [4.945, 6.598, 22.922], [1.064, 3.141, 19.091], [5.044, 8.277, 18.873], [1.41, 4.775, 17.207], [2.517, 6.571, 17.049], [6.68, 1.479, 17.329], [0.007, 4.939, 18.805], [8.822, 3.098, 21.426], [0.034, 1.367, 18.849], [2.458, 1.349, 21.151], [10.234, 4.845, 20.948], [9.152, 1.502, 17.365], [2.46, 8.35, 21.153], [4.984, 4.852, 20.963], [1.126, 10.046, 19.109], [10.189, 10.103, 22.899], [7.705, 1.346, 21.148], [1.116, 8.656, 16.951], [7.931, 10.319, 17.275], [7.134, 8.648, 11.086], [5.07, 4.228, 15.783], [8.635, 9.777, 12.975], [0.046, 10.402, 12.544], [9.536, 10.236, 15.386], [0.138, 8.582, 12.15], [7.26, 5.908, 13.429], [10.442, 6.869, 13.047], [5.837, 2.669, 14.937], [6.46, 4.506, 16.994], [3.654, 5.845, 13.798], [10.252, 8.585, 15.671], [4.461, 1.509, 15.461], [9.088, 3.127, 19.345], [1.114, 6.729, 18.706], [3.572, 3.123, 15.774], [8.668, 6.867, 12.462], [7.495, 6.579, 15.158], [7.083, 9.965, 15.445], [8.915, 8.398, 11.541]]}, "structure_after_r2SCAN": {"cell_angstrom": [10.5, 10.5, 28.0], "elements": "O O O O O Si Si O O O O O O O Si O O Si O O O Si Si Si Si O O Si O O O Si O Si O O O O O O O Si O O O Si O Si O O Si Si O O Si O Si O O Si Si O O O Si O Si O O Si O Si Hf Hf Hf Hf Hf O O O O Hf O O Hf O Hf Hf Hf O O O O Hf O Hf O O O O O O O O O O O O O O O Hf Hf O Hf O Hf O O O Hf O Hf O O O O Hf O Hf O Hf Hf Hf O O O O O O O O O Hf O Al O Ga O O Ga Ga O O Ga Ga Ga O O O O O O Al", "tags": "11101111001111100001111010001011000001101101100001000001001011000110000121212121212221212211122211122221221121121221221211112211111121221221221111111111111111111111", "positions_angstrom": [[3.499, 9.002, 12.615], [2.632, 9.751, 10.31], [2.18, 4.696, 9.808], [6.349, 4.383, 5.512], [6.824, 9.208, 8.655], [3.263, 8.471, 11.087], [2.292, 5.544, 11.205], [4.723, 8.06, 10.561], [3.03, 7.819, 5.864], [0.044, 4.913, 8.242], [0.094, 0.503, 9.335], [8.347, 1.539, 13.748], [8.118, 0.62, 10.089], [8.046, 4.12, 13.218], [3.257, 10.472, 13.268], [4.617, 9.996, 6.032], [5.6, 1.878, 5.518], [1.66, 4.864, 8.299], [2.139, 3.711, 7.266], [2.374, 7.158, 10.89], [5.684, 0.127, 10.713], [7.325, 2.718, 13.333], [2.579, 9.857, 8.678], [7.954, 4.515, 5.776], [6.135, 7.373, 10.778], [3.749, 8.804, 8.213], [10.024, 2.492, 7.198], [2.183, 3.877, 5.645], [6.106, 6.514, 12.125], [4.959, 3.397, 7.591], [1.71, 0.3, 13.365], [8.514, 10.468, 14.083], [3.728, 3.622, 5.216], [8.817, 10.15, 5.912], [9.662, 0.844, 5.18], [1.021, 2.878, 5.05], [1.15, 9.013, 8.211], [6.417, 2.339, 12.026], [6.559, 6.704, 9.35], [2.187, 6.271, 7.703], [1.0, 5.381, 12.14], [5.198, 1.54, 11.325], [5.723, 0.973, 7.991], [9.466, 8.634, 9.791], [3.132, 0.923, 8.298], [6.803, 7.678, 8.063], [1.872, 5.429, 5.237], [10.202, 9.527, 8.695], [5.679, 7.827, 6.894], [4.138, 1.164, 12.524], [5.149, 3.364, 5.964], [10.038, 2.383, 5.57], [9.385, 9.998, 7.413], [8.171, 4.303, 7.392], [5.798, 0.552, 6.409], [4.587, 2.342, 10.045], [9.48, 3.697, 8.14], [8.848, 3.365, 5.03], [10.173, 1.431, 11.637], [4.233, 8.568, 6.699], [7.0, 9.983, 10.046], [9.274, 2.931, 9.564], [7.244, 10.468, 6.029], [8.555, 5.945, 5.26], [9.135, 7.288, 5.979], [3.662, 5.103, 11.93], [4.493, 1.959, 8.466], [8.223, 7.359, 7.338], [0.26, 7.228, 6.156], [1.817, 6.752, 6.192], [8.934, 8.699, 5.177], [9.549, 1.434, 10.16], [1.674, 1.468, 22.116], [5.868, 5.021, 18.419], [4.268, 3.218, 21.031], [11.033, 8.461, 18.411], [9.516, 6.718, 21.008], [4.528, 3.248, 18.739], [3.152, 4.967, 20.736], [9.565, 8.423, 16.842], [8.397, 4.969, 20.723], [3.136, 3.311, 17.195], [5.639, 3.222, 22.505], [8.081, 10.213, 22.541], [6.933, 1.467, 22.127], [9.744, 10.241, 18.799], [4.269, 6.72, 21.028], [8.483, 3.207, 17.39], [9.514, 10.218, 21.007], [2.825, 3.216, 22.552], [10.868, 7.024, 14.697], [4.624, 6.65, 18.978], [4.305, 8.397, 16.97], [6.934, 4.968, 22.125], [10.883, 3.218, 22.483], [1.678, 4.966, 22.118], [2.165, 1.516, 16.924], [3.857, 0.051, 14.81], [3.426, 6.705, 14.595], [5.678, 1.474, 20.546], [5.679, 8.468, 20.544], [8.082, 6.718, 22.539], [2.824, 6.719, 22.545], [4.5, 10.222, 18.878], [8.398, 8.468, 20.72], [10.925, 1.472, 20.526], [6.995, 9.947, 18.222], [7.054, 3.27, 18.836], [10.926, 8.472, 20.528], [4.576, 5.181, 16.82], [4.725, 1.244, 16.892], [6.935, 8.466, 22.123], [8.545, 6.563, 16.674], [8.082, 3.219, 22.541], [1.677, 8.469, 22.116], [5.819, 5.324, 14.185], [4.267, 10.221, 21.028], [5.638, 10.221, 22.5], [9.668, 4.9, 16.926], [2.823, 10.219, 22.549], [3.214, 10.215, 17.131], [9.795, 6.727, 18.866], [5.969, 1.402, 18.448], [6.975, 6.856, 17.949], [10.884, 6.719, 22.482], [5.638, 6.72, 22.504], [1.72, 3.29, 18.691], [5.661, 8.38, 18.451], [2.0, 4.918, 16.759], [3.086, 6.711, 16.473], [7.343, 1.584, 16.99], [0.649, 5.076, 18.369], [9.515, 3.219, 21.008], [0.702, 1.484, 18.419], [3.15, 1.471, 20.733], [10.926, 4.967, 20.53], [9.809, 1.597, 16.958], [3.153, 8.472, 20.735], [5.676, 4.973, 20.545], [1.794, 10.146, 18.597], [10.882, 10.224, 22.482], [8.397, 1.468, 20.73], [1.766, 8.783, 16.416], [8.55, 10.428, 16.963], [7.221, 8.623, 11.045], [5.587, 4.257, 15.479], [8.744, 9.752, 12.67], [0.288, 10.394, 12.354], [9.956, 10.269, 14.911], [0.313, 8.55, 12.125], [7.53, 5.885, 13.32], [10.669, 6.759, 12.914], [6.278, 2.673, 14.634], [7.014, 4.525, 16.626], [4.447, 5.993, 13.256], [10.809, 8.697, 15.264], [4.814, 1.612, 15.037], [9.768, 3.242, 18.932], [1.769, 6.875, 18.249], [4.023, 3.255, 15.331], [8.889, 6.78, 12.284], [7.969, 6.732, 14.916], [7.492, 9.994, 15.234], [9.052, 8.375, 11.51]]}, "run_times": ["melt and quench of 2 cells with the learned potential PET-MAD, 64 runs (164 atoms): 2,758 to 4,999 s each on 4 vCPUs (AMD EPYC, Intel Xeon).", "r²SCAN relaxation, 128 runs (164 atoms): 114 to 558 s each on 16 vCPUs (AMD EPYC, Intel Xeon).", "HSE06 single point, 4 runs (164 atoms): 427 to 525 s each on 16 vCPUs (AMD EPYC)."]}